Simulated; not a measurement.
{"formula": "Nb2Be17", "space_group": "R-3m", "property": "optical response and colour of a metal", "method": {"name": "r²SCAN", "program": "dft", "known_error": "In our tests on 21 metals, its reflectance near 633 nm missed the measured one by 4 percentage points in the median, but by 19 to 28 in copper, TiN and AuAl₂, and in an earlier test by 38 in VN."}, "notes": ["The spectrum is that of independent particles, without local fields or spin–orbit coupling. The free electrons' damping isn't calculated, but taken as 0.1 eV. The transitions between bands are smeared by 0.1 eV, and their lifetimes, which would smooth peaks and dips, are left out.", "A reflectance is a flat surface's at normal incidence, and the colour is that of its mirror reflection in daylight. They and ε are means over polarisations. The film is free-standing and has that mean ε, and the sunlight is AM1.5G. The sphere is far smaller than the wavelength, and a value for a range is a mean over photon energy.", "The lowest plasmon is taken as the first energy at which ε₁ rises through zero with an ε₂ under 2, or under 5 if that zero is sharp. The strongest peak of energy loss can lie far higher. Over 8 eV ε₁ often grazes zero, so the plasmon can be many eV wide, and another zero could have counted. Its energy hasn't been tested against measurement."], "structure": {"cell": {"a": 7.368, "c": 10.727}, "sites": [["Nb", "6c", 0, 0, 0.34], ["Be", "6c", 0, 0, 0.0989], ["Be", "9d", 0.5, 0, 0.5], ["Be", "18f", 0.2943, 0, 0], ["Be", "18h", 0.1641, 0.8359, 0.489]], "relaxed_in": "r²SCAN", "starting_structure": "a calculated one from the Materials Project"}, "values": {"unscreened_plasma_energy_of_free_electrons_eV": 4.43, "least_unscreened_plasma_energy_over_polarisations_eV": 4.32, "polarisation_of_plasmon_and_onset": "none, as they are those of the mean ε", "lowest_plasmon_eV": 19.97, "interband_onset_eV": null, "reflectance_percent": {"450 nm": 45, "550 nm": 48, "633 nm": 51, "650 nm": 51}, "permittivity_at_633_nm": {"ε1": 2.0, "ε2": 19}, "interband_ε2": {"0.5 eV": 39, "0.75 eV": 45, "1 eV": 35, "1.25 eV": 28, "1.5 eV": 20, "2 eV": 19, "3 eV": 14, "5 eV": 12}, "colour_CIELAB": {"L*": 76, "a*": 1, "b*": 3, "C*": 4}, "sunlight_absorbed_by_an_opaque_piece_percent": 44, "daylight_through_a_10_nm_film_percent": 26, "width_of_hyperbolic_range_eV": 0.0, "absorption_of_a_small_sphere_in_water_um2_per_um3": {"400 to 700 nm": 15, "700 to 1350 nm": 5.9}, "mean_interband_ε2_from_800_to_2500_nm": 34}, "ground_state": {"method": "r²SCAN", "program": "dft", "energy_above_hull_meV_per_atom": 0, "magnetic_order": "none"}, "notes_on_the_results": {"notes": ["The free electrons' plasma energy is 4.43 eV (4.3 across c and 4.6 along c). The mean ε₁ first rises through zero at 1.67 eV, but with an ε₂ of 19 that is too damped to count as a plasmon. The lowest zero that is sharp, or has little loss, is the plasmon at 19.97 eV.", "Up to 8 eV, the mean ε₂ of the transitions between bands has a local peak of 45 at 0.7 eV. It is already over 1 at 0.3 eV, the lowest energy that is looked at, so no onset is given. A clear window, in which it stays under 1 just above the plasmon, is looked for only where the plasmon lies under 5 eV.", "At 633 nm, by axis, ε is 3.3 + 19i across c and −0.73 + 18i along c. Depending on the polarisation, it reflects 51% across c and 53% along c, a contrast of 2 points.", "The absorption of a small sphere of it in water has no strong, clear peak between 0.5 and 5 eV, but rises to 44 μm² per μm³ by 5 eV. The sphere's plasmon needs ε₁ near −3.5 and a small ε₂.", "From 1.54 eV to 2.23 eV, ε₁ is negative for one polarisation and positive for another, and that is the widest of several such stretches. But to count as hyperbolic it has to be larger in size than ε₂ in both, and no such range is 0.05 eV wide. Within that stretch it comes nearest at 1.73 eV, where ε is 2.5 + 19i across c and −2.4 + 18i along c."]}, "run_times": {"this_property": ["r²SCAN single point with independent-particle optics (19 atoms, 400 k-points, 70 empty bands): 12 min on 4 vCPUs (AMD EPYC)."]}}